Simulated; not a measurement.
{"formula": "Sc2Cl3", "space_group": "C2/m", "property": "spin–orbit splittings at the band edges", "method": {"name": "r²SCAN with spin–orbit coupling", "program": "dft", "known_error": "In our tests on 11 semiconductors with no atom heavier than tellurium, r²SCAN's split-off energies were typically 5% under the measured ones (in Carrier and Wei, arXiv:cond-mat/0403409), while its gaps are usually too narrow, and its spin splittings have had only one test against measurement (Sakano et al., arXiv:1205.3005)."}, "notes": ["The bands, and so the gap, were made self-consistent with spin–orbit coupling, with no atom moved.", "The crystal has an inversion, which with time reversal keeps every level twofold, so no band's spins are split.", "Coordinates of k are in the reciprocal axes of the conventional cell."], "caution": "The crystal's structure or ground state is in some doubt; see the notes after the results.", "structure": {"cell": {"a": 15.351, "b": 3.521, "c": 9.253, "beta": 108.4}, "sites": [["Sc", "4i", 0.087, 0, 0.4607], ["Sc", "4i", 0.4163, 0, 0.2406], ["Cl", "4i", 0.141, 0, 0.9581], ["Cl", "4i", 0.2964, 0, 0.3735], ["Cl", "4i", 0.4194, 0, 0.7493]], "relaxed_in": "r²SCAN+rVV10", "starting_structure": "a guess, made by putting other elements into another crystal's structure, and relaxing or resizing it with learned potentials"}, "values": {"r²SCAN_gap_without_the_coupling_eV": 0.75, "r²SCAN_gap_with_the_coupling_eV": 0.75, "valence_top_at": "Γ", "conduction_bottom_at": "near k = (0.01, 0.45, 0.49)", "valence_spin_splitting_meV": 0, "valence_spin_splitting_coefficient_α_eV_Å": 0, "conduction_spin_splitting_meV": 0, "conduction_spin_splitting_coefficient_α_eV_Å": 0}, "ground_state": {"method": "r²SCAN+rVV10", "program": "dft", "energy_above_hull_meV_per_atom": 0, "magnetic_order": "none"}, "notes_on_the_results": {"notes": ["Without the coupling, neither edge is a threefold level that lies clear of the other bands, so no split-off energy is given.", "The remaining notes are on the crystal's structure and ground state.", "The crystal's relaxation moved far from the starting structure.", "At its size, the gap in r²SCAN+rVV10 is typically 20 to 40% too narrow, by our tests, and can be under half the real one."]}, "run_times": {"this_property": ["r²SCAN single point, 2 runs (10 atoms): 11 s (60 k-points) and 27 s (180 k-points) on 4 vCPUs (Intel Xeon).", "r²SCAN single point with band energies (10 atoms, 108 k-points, bands at 139 k-points): 12 s on 16 vCPUs (Intel Xeon).", "r²SCAN single point with band energies (10 atoms, 108 k-points, bands at 34 k-points): 18 s on 4 vCPUs (Intel Xeon).", "r²SCAN+SOC single point with band energies (10 atoms, 60 k-points, with a search for the band edges over many further k-points): 24 s on 16 vCPUs (Intel Xeon).", "Together these used 13 vCPU-minutes."]}}